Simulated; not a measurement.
{"formula": "Li8TaO6", "space_group": "P-1", "property": "relaxed structure and formation energy", "method": {"name": "r²SCAN", "program": "dft", "known_error": "On oxides and halides in our tests, it missed measured formation enthalpies by 0.07 eV per atom and volumes by 1% on average. Its competing phases and elements may have used one too. Put on one zero, their energies agreed within 0.13 meV per atom in nine of ten, but about one magnetic run in fifty ended in another state."}, "notes": ["A learned potential took the relaxation's first steps, and DFT finished it. No distortion of lower symmetry was looked for, except any that an order of spins or orbitals brings, so the crystal may be unstable against one.", "The values with spin–orbit coupling rest on a further run, with no atom moved and the spins started along c. All the others leave it out.", "The hull is built from a list of measured and predicted phases of these elements, in the same method. Most of those were relaxed by a learned potential and then loosely by DFT, which in a few left the potential's cell as it was.", "In our tests the cohesive energies of 22 transition metals missed by 0.4 eV per atom on average, and a compound carries its elements' errors in proportion.", "A label such as Li1 counts that element's sites, in the structure's order.", "The formation energy is relative to bcc Li, bcc Ta and O₂ molecules.", "Our list of phases has no other structure of this formula, so none was compared.", "Its gap is called direct or indirect in the zone of the magnetic cell, which is twice as large as the crystal's primitive cell and folds its bands.", "The magnetic orders were compared without spin–orbit coupling, which is strong on Ta, and can change which is lowest.", "r²SCAN can choose the wrong magnetic order, or give one to a crystal that really has none."], "caution": "Some of these results are doubtful; see the notes after them.", "structure": {"cell": {"a": 5.33, "b": 5.446, "c": 5.932, "alpha": 91.01, "beta": 116.07, "gamma": 118.96}, "sites": [["Li", "2i", 0.1293, 0.2355, 0.636], ["Li", "2i", 0.2625, 0.4973, 0.3674], ["Li", "2i", 0.3009, 0.6301, 0.9745], ["Li", "2i", 0.4126, 0.8986, 0.6481], ["Ta", "1a", 0, 0, 0], ["O", "2i", 0.1291, 0.9052, 0.7542], ["O", "2i", 0.1541, 0.7629, 0.2442], ["O", "2i", 0.4783, 0.3917, 0.2388]], "relaxed_in": "r²SCAN", "before_relaxation": {"source": "a calculated one from the Open Quantum Materials Database", "space_group": "R-3", "cell": {"a": 5.42, "c": 15.324}, "sites": [["Li", "6c", 0, 0, 0.3408], ["Li", "18f", 0.0156, 0.3723, 0.8796], ["Ta", "3a", 0, 0, 0], ["O", "18f", 0.0087, 0.3142, 0.0806]]}}, "values": {"formation_energy_eV_per_atom": -2.186, "energy_above_hull_meV_per_atom": 91, "cohesive_energy_eV_per_atom": 4.69, "band_gap_eV": 0.69, "gap_is_direct": false, "least_direct_gap_eV": 0.76, "density_g_per_cm3": 4.27, "volume_Å3_per_atom": 8.63, "magnetic_order": "antiferromagnetic", "kind_of_order_is_decided_in_this_method": true, "net_moment_μB_per_formula_unit": 0.0, "formation_energy_with_spin_orbit_eV_per_atom": -2.186, "band_gap_with_spin_orbit_eV": 0.67, "dimensions_of_bonding": 3, "is_polar": false, "nearest_neighbours_Å": {"Li–O": 1.85, "Ta–O": 2.02}, "neighbours": {"Li1, Li2 and Li4": "4 O at 1.85 to 2.06 Å [LiO₄ tetrahedron, angles 95 to 123°]", "Li3": "6 O at 2.06 to 2.52 Å and 6 Li at 2.41 to 2.63 Å [LiO₆ octahedron, uneven bonds, angles 80 to 98°]", "Ta": "6 O (2 at 2.02 and 4 at 2.12 Å) [TaO₆ octahedron]", "O1": "6 Li (4 at 1.89 to 1.99 and 2 at 2.27 to 2.52 Å) and 1 Ta at 2.02 Å", "O2 and O3": "6 Li at 1.85 to 2.30 Å and 1 Ta at 2.12 Å"}, "shortest_distances_of_other_pairs_Å": {"Li–Li": 2.27, "Li–Ta": 2.65}, "lowest_mixture_of_other_formulas": [{"formula": "Li8Ta2O9", "space_group": "P-1", "share_of_atoms": 0.507, "formation_energy_eV_per_atom": -2.616, "structure_is_by_analogy": true}, {"formula": "Li2O", "space_group": "Fm-3m", "share_of_atoms": 0.48, "formation_energy_eV_per_atom": -1.982, "structure_is_from": "the Materials Project"}, {"formula": "Ta", "space_group": "P-42_1m", "share_of_atoms": 0.013, "formation_energy_eV_per_atom": -0.01, "lies_below_the_elements_reference": true, "structure_is_from": "the Materials Project"}], "energy_above_that_mixture_meV_per_atom": 91}, "notes_on_the_results": {"notes": ["The crystal's relaxation began in space group R-3 with 15 atoms in the primitive cell, and didn't keep that symmetry.", "Through their 4 O, Li1, Li2 and Li4 each share edges with 5 Li and 1 Ta, and corners with 10 Li (Li–O–Li 97 to 163°) and 2 Ta. Through its 6 O, Li3 shares edges with 9 Li and 3 Ta, and corners with 12 Li (Li–O–Li 118 to 163°). Through its 6 O, Ta shares edges with 12 Li, and corners with 12 Li.", "Without a U, the gap in r²SCAN of a compound with moments on an open d shell can be several times too narrow."]}, "run_times": {"relaxation_and_ground_state": ["The learned potential PET-MAD, first guess at the structure, which DFT may not use (15 atoms): 10 s on 4 vCPUs (Intel Xeon).", "r²SCAN single point, 3 runs (15 atoms): from 9 s (81 k-points, spin-polarised) to 9 s (162 k-points, spin-polarised, light settings) on 4 vCPUs (AMD EPYC), summing to 27 s.", "r²SCAN single point, 13 runs (spin-polarised): from 5 s (15 atoms, 162 k-points, light settings) to 25 s (30 atoms, 256 k-points, light settings) on 16 vCPUs (AMD EPYC), summing to 3.3 min.", "r²SCAN relaxation, 4 runs (spin-polarised): from 9 s (15 atoms, 7×7×7 k-mesh, 6 steps) to 53 s (15 atoms, 7×7×7 k-mesh, 12 steps) on 16 vCPUs (AMD EPYC), summing to 2.1 min.", "r²SCAN single point with band energies, 2 runs (30 atoms, 200 k-points, spin-polarised): 23 s (bands at 45 k-points) and 54 s (bands at 275 k-points) on 16 vCPUs (AMD EPYC).", "r²SCAN single point with band energies (30 atoms, 60 k-points, bands at 14 k-points, spin-polarised): 3 s on one H100 GPU.", "r²SCAN+SOC single point with band energies (30 atoms, 60 k-points, bands at 14 k-points): 92 s on 16 vCPUs (AMD EPYC).", "Together these used 2.2 vCPU-hours and 3 s of an H100."]}}